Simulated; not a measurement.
{"formula": "Ca5Sn2As6", "space_group": "Pbam", "property": "point defect", "of": {"defect": "As vacancy", "site": ["As", "4h", 0.0674, 0.3877, 0.5]}, "method": {"name": "HSE06 supercell at one k-point, with the atoms held where r²SCAN+rVV10 left them after a search in PBEsol, and corrected for its size", "program": "VASP 6.6.1, with our DFT code for the band gap and the permittivities, and pydefect 0.10.1 for the correction", "known_error": "Seven anion vacancies' levels were 0.5 eV from measured ones on average."}, "notes": ["VASP then ran HSE06 on one of the defect's structures and on the perfect cell, with the atoms held. Those are the states that were stable in r²SCAN or might become so, and the hybrid hasn't tested any other charge. The valence-band top is the perfect cell's highest level, moved by r²SCAN's step from its k-point to the true top, and the gap of 0.8 eV is HSE06's by our DFT code. These values leave out spin–orbit coupling, which hardly changes the ground state's gap.", "A shallow level's depth isn't the hybrid's own, since the model takes its mass and permittivity from the study in r²SCAN."], "caution": "Some of these results are doubtful; see the notes after them.", "structure": {"cell": {"a": 11.806, "b": 13.577, "c": 4.124}, "sites": [["Ca", "2a", 0, 0, 0], ["Ca", "4g", 0.1234, 0.2396, 0], ["Ca", "4g", 0.128, 0.5656, 0], ["Sn", "4h", 0.2141, 0.8927, 0.5], ["As", "4g", 0.1259, 0.7982, 0], ["As", "4h", 0.0674, 0.3877, 0.5], ["As", "4h", 0.1693, 0.0808, 0.5]], "relaxed_in": "r²SCAN+rVV10", "starting_structure": "a calculated one from the Materials Project"}, "values": {"host_band_gap_eV": 0.8, "stable_charges": [1, 0], "further_charges_may_be_stable": true, "transition_levels": [{"charges": "+1/0", "above_valence_band_eV": 0.8, "below_conduction_band_eV": 0.0, "kind": "shallow donor"}]}, "ground_state": {"method": "r²SCAN+rVV10", "program": "our DFT code", "energy_above_hull_meV_per_atom": 0, "magnetic_order": "none"}, "notes_on_the_results": {"notes": ["Charges from +3 to +1 were calculated, in a supercell of 78 atoms whose images lie 11.8 Å apart. There, at one mean-value k-point, away from Γ, VASP relaxed seven defect structures with PBEsol, and then, with r²SCAN+rVV10, the best at each charge that the defect held. A relaxation stops, often at its first step in the second functional, once it is predicted to gain under 4 meV more in the first or 8 meV in the second, and that gain is counted. One that runs out of steps may have up to 50 meV left. The size correction (after Kumagai and Oba) uses a static permittivity of 18 to 21 by axis. Of three sites it is on the one that is lowest at a charge of +3, by 0.58 and 0.66 eV in PBEsol. Its other charges were started only there, and on another site its levels may differ.", "As the Fermi level rises through the gap, the defect's charge seems to go from +1 to 0. (+1/0) is shallow: no supercell had that charge, and a hydrogen-like model with a calculated band mass of 0.19 free-electron masses binds it by under 0.01 eV. No negative state was found to be stable in the gap.", "Counting from the valence-band top, the study from r²SCAN+rVV10's energies, in the same gap, has (+1/0) shallow, under 0.01 eV from the conduction-band bottom by a hydrogen-like model.", "At a charge of +1, its nearest Sn (at first 2.58 Å away) moves about 0.4 Å inwards, and its 2 nearest Ca (at first 2.96 Å away) move about 0.1 Å outwards.", "No run was made at a charge of 0, so a deeper state there isn't ruled out. No run was made at a negative charge, since the search stops where PBEsol shows no level of the defect's own for more electrons, so such a state isn't ruled out.", "The study in r²SCAN has these doubts, which the hybrid hasn't tested. A separate search, for the crystal's doping limits, found this defect lower, with a formation energy at the valence-band top of 1.32 eV at a charge of −1, though perhaps on another site. So a stable charge or a level may be missing or wrong here.", "The remaining notes are on the crystal's structure and ground state.", "At its size, the gap in r²SCAN+rVV10 is typically 20 to 40% too narrow, by our tests, and can be under half the real one."]}, "run_times": {"this_property": ["Our DFT code, r²SCAN single point (26 atoms, 20 k-points): 49 s on 4 vCPUs (AMD EPYC).", "Our DFT code, r²SCAN single point (26 atoms, 72 k-points): 22 s on 16 vCPUs (AMD EPYC).", "Our DFT code, r²SCAN single point with band energies, 2 runs (26 atoms, 40 k-points): 20 s (bands at 21 k-points) and 45 s (bands at 75 k-points) on 16 vCPUs (AMD EPYC).", "Our DFT code, HSE06 single point with band energies (26 atoms, 24 k-points, bands at 7 k-points): 7.2 min on 32 vCPUs (AMD EPYC).", "Our DFT code, r²SCAN single point with band energies (26 atoms, 32 k-points, bands at 4 k-points): 47 s on 4 vCPUs (AMD EPYC).", "Our DFT code, r²SCAN DFPT Γ-point phonons, permittivity and Born charges with their ground state (26 atoms, 72 k-points, further k-points of its own for the field's response): 9.7 min on 16 vCPUs (AMD EPYC).", "pydefect, finite-size charge corrections, 9 runs: 2 to 3 s each on 4 vCPUs, summing to 22 s.", "Its runs, timed or not, include those on the perfect crystal, and the semilocal search for the defect's structures."]}}